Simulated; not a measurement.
{"formula": "Ba4Cu3Ge20", "space_group": "Pm-3n", "property": "sound speeds, the Debye temperature, and rough estimates of the thermal conductivity", "method": {"name": "Christoffel's equation for sound, starting from the crystal as relaxed in PBEsol", "program": "dft", "run_in": "PBEsol", "by_quantity": ["Debye temperature, longitudinal speed of sound, transverse speed of sound: PBEsol, from the elastic constants"], "in_general": "The elastic constants, from strained cells in the ground state's own method, give the speeds and the Debye temperature. Cahill's model gives the conductivity of a glass, and Slack's formula a rough one for the crystal, with no scattering calculated and the anharmonicity guessed from Poisson's ratio. In our test on 51 measured crystals, with r²SCAN's elastic constants, Slack's was typically off by a factor of 2.6, either way. The ground state's own program gives the stresses. Our own scripts fit the elastic constants to them, and apply the published formulas."}, "caution": "Some of these results are doubtful; see the notes after them.", "values": {"longitudinal_sound_speed_of_a_polycrystal_in_km/s": 4.11, "shear_sound_speed_of_a_polycrystal_in_km/s": 2.15, "Debye_mean_of_the_sound_speeds_in_km/s": 2.4, "highest_sound_speed_in_any_direction_in_km/s": 4.29, "lowest_sound_speed_in_any_direction_in_km/s": 1.83, "acoustic_impedance_of_a_polycrystal_in_MRayl": 25.0, "Debye_temperature_from_the_elastic_constants_in_K": 254, "least_lattice_thermal_conductivity_at_300_K_by_Cahill's_model_in_W/(m_K)": 0.56, "lattice_thermal_conductivity_at_300_K_by_Slack's_formula_in_W/(m_K)": null}, "structure": {"cell": {"a": 10.618}, "sites": [["Ba", "2a", 0, 0, 0], ["Ba", "6c", 0.25, 0, 0.5], ["Cu", "6d", 0.25, 0.5, 0], ["Ge", "16i", 0.183, 0.183, 0.183], ["Ge", "24k", 0, 0.1195, 0.3178]], "relaxed_in": "PBEsol", "starting_structure": "a measured one from the Crystallography Open Database"}, "notes_on_the_results": {"notes": ["Sound, from the elastic constants by the DFT code's PBEsol: in a polycrystal 4.11 km/s lengthwise and 2.15 in shear, from a bulk modulus of 65.1 GPa, a shear modulus of 28.2 GPa and a density of 6.08 g/cm³. Its acoustic impedance is 25.0 MRayl.", "The three waves' speeds in km/s are 3.89, 2.40 and 2.40 along a. Over all directions they range from 1.83 to 4.29.", "Debye temperature: 254 K, from a mean speed of 2.40 km/s, which is over the single crystal's directions and weights the slowest waves most.", "Cahill's model gives 0.56 W/(m K) at 300 K for the conductivity that its lattice would have as a glass, which is roughly the least that it could have.", "In PBEsol it is a metal, whose electrons carry and scatter heat, so Slack's estimate is left out.", "A strain moves atoms by up to 0.12 Å, so a constant may depend on the strain's size."]}, "run_times": {"this_calculation": ["PBEsol relaxation in a fixed cell for the elastic constants, 7 runs (54 atoms, 7×7×7 k-mesh): from 1.8 min (3 steps) to 62 min (7 steps) on 16 vCPUs, summing to 3.4 h.", "PBEsol single point for the elastic constants (54 atoms, 7×7×7 k-mesh): 78 s on 16 vCPUs (AMD EPYC).", "Together these used 55 vCPU-hours."]}}